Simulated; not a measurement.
{"formula": "ZrTc2", "space_group": "P6_3/mmc", "property": "plasma frequency and Fermi velocity", "method": {"name": "r²SCAN", "program": "The DFT code and BoltzTraP2 26.3.1", "known_error": "In our tests on 28 metals, its plasma frequencies missed the measured ones by 13% in the median and were mostly too high, most of all in the magnets Fe and FeSn, at 1.7 and 2.6 times the measured."}, "notes": ["BoltzTraP2 interpolated the bands from 216 irreducible k-points. The sums over the Fermi surface are at 300 K, without spin–orbit coupling. The plasma frequency is Drude's, unscreened. All electrons are taken to have one mean free path λ, which isn't calculated. Correlations that make electrons heavier are left out."], "values": {"plasma_frequency_eV": 3.84, "rms_fermi_velocity_1e5_m_per_s": 3.31, "resistivity_times_mean_free_path_1e-16_ohm_m2": 11.5, "lowest_plasma_frequency_eV": 3.69, "highest_plasma_frequency_eV": 4.11, "resistivity_times_mean_free_path_along_best_axis_1e-16_ohm_m2": 10.2, "resistivity_times_mean_free_path_along_worst_axis_1e-16_ohm_m2": 12.3}, "structure": {"cell": {"a": 5.2, "c": 8.713}, "sites": [["Zr", "4f", "1/3", "2/3", 0.0622], ["Tc", "2a", 0, 0, 0], ["Tc", "6h", 0.8283, 0.6566, 0.25]], "relaxed_in": "r²SCAN", "starting_structure": "a calculated one from the Materials Project"}, "ground_state": {"method": "r²SCAN", "program": "dft", "energy_above_hull_meV_per_atom": 0, "magnetic_order": "none"}, "notes_on_the_results": {"notes": ["The plasma frequency is 3.69 eV in the ab plane and 4.11 along c, with a root mean square of 3.84. On their own k-mesh, these sums have 0.87 states per eV and atom at the Fermi level.", "The resistivity times λ is 12.3 × 10⁻¹⁶ Ω m² in the ab plane and 10.2 along c, with a harmonic mean of 11.5."]}, "run_times": {"this_property": ["r²SCAN single point with band energies (12 atoms, 320 k-points, bands at 48 k-points): 21 s on 4 vCPUs (AMD EPYC).", "r²SCAN single point with band energies, 4 runs (12 atoms, 320 k-points): from 11 s (bands at 105 k-points) to 24 s (bands at 320 k-points) on 16 vCPUs (AMD EPYC), summing to 74 s.", "BoltzTraP2, band interpolation and Boltzmann transport, 3 runs (12 atoms, 12 bands): from 4 s (105 irreducible k-points) to 6 s (216 irreducible k-points) on 4 vCPUs (AMD EPYC), summing to 15 s.", "Together these used 22 vCPU-minutes."]}}